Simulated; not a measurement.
{"material": "amorphous SiO₂/largely crystalline HfO₂ with an oxide layer of 50% Dy and 50% In, at 3.6×10¹⁴ cations/cm²", "family": "thinner and thicker dipole layers between amorphous silica and largely crystalline hafnia", "design": {"dopant": "Dy", "codopant": "In", "share": 50, "cations": 4}, "added_cations_1e14_per_cm2": {"Dy": 1.81, "In": 1.81}, "method": "Learned potentials made this structure. NEP89 quenched the two films, and PET-MAD relaxed them, and then, with every mass set to 25 u, melted the middle of the stack at 5000 K, held it at 3200 K for 4.5 ps, cooled it to 1400 K in 9 ps and then to 100 K, and relaxed it. r²SCAN in our DFT code at 500 eV (PAW, Γ point, dipole correction) then relaxed it for up to 12 steps, towards 0.12 eV/Å. Atoms tagged 0 stayed where the potentials put them, and those tagged 2 moved as one body. The undoped stacks' and crystalline oxides' values were calculated beforehand in our DFT code, with the same PAW files. A threshold shift is the vacuum step of a blank, which is the same stack with a layer of HfO₂, less this stack's. The learned potential is poor for open 4f shells, so it melted Y in place of Dy, and only the DFT relaxation tells the two apart. There Dy is trivalent, with its 4f electrons held in the core, so their levels are left out of the gap. The blank's layer has as many cations as this one. What HSE06 adds to the blank is taken from a blank with eight. No cell was tested for whether bonds still join the silica to the hafnia.", "check_against_measurements": "At this dose the method failed its check. With La, Al and Y, mean shifts from the blank were 0.165 V off, where predicting no shift gives 0.166, though the three came out in the measured order. From the stack with no layer, which wasn't the check's zero, they were 0.05 V off. The measured values were interpolated or scaled from other doses, and the other elements and quantities are unchecked at this one. Measured with Dy alone, in other stacks: about −0.25 V from a 1 nm cap, of which an unknown share reached the interface (Van Elshocht et al., Journal of Vacuum Science and Technology B 27, 209, 2009). No measured shift was compared for In.", "limits": "There is no silicon channel, gate metal or fixed charge, and the layer was put at the interface by hand. The potentials have no explicit long-range electrostatics. PET-MAD's energies favour large dipoles more than r²SCAN's do, so it probably exaggerates differences between layers. The slab's free faces can set its gap. The melt's height is fixed by an assumed volume for each oxide, which the added thickness mostly repeats.", "note": "This is one small glass. Its step scatters from glass to glass by 0.6 to 1.2 V, depending on the layer, so only the mean of many is a prediction. A state's shares are as our DFT code divides it among the atoms, and another division would give other shares.", "caution": "Some of these results are doubtful; see the notes after them.", "zero_of_the_shifts": "The blank only adds HfO₂ to HfO₂, which should shift nothing, yet its vacuum step lies 0.21 ± 0.05 V from that of the stack with no layer, for an unknown cause. So the zero of these shifts is unsure by about that much, and those from the blank were mostly more negative than the measured ones. This layer's mean shift is negative from the blank and positive from the stack with no layer, so the calculation doesn't show which way it moves a threshold.", "threshold_shift_of_all_cells_V": {"mean": -0.118, "standard_error": 0.064, "cells": 128, "mean_from_the_stack_with_no_layer": 0.095}, "r2SCAN": {"vacuum_step_hafnia_less_silica_eV": -1.365, "slab_gap_eV": 3.6, "highest_filled_state_shares": {"Si": 0.0, "O": 0.94, "Hf": 0.04, "In": 0.0, "Dy": 0.01}, "lowest_empty_state_shares": {"Si": 0.02, "O": 0.46, "Hf": 0.1, "In": 0.43, "Dy": 0.0}, "threshold_shift_V": 0.03, "largest_force_left_eV_per_angstrom": 0.081, "dopants": {"Dy": {"effective_coordination_number": 4.42, "oxygen_bond_angstrom": 2.201, "share_of_its_oxygens_on_Si": 0.25, "share_of_its_oxygens_on_Hf": 0.75}, "In": {"effective_coordination_number": 4.62, "oxygen_bond_angstrom": 2.127, "share_of_its_oxygens_on_Si": 0.2, "share_of_its_oxygens_on_Hf": 1.0}}, "Si_O_Si_bridges": 42, "oxygens_on_one_Si": 13, "O_O_bonds": 0}, "structure_from_the_learned_potentials": {"cell_angstrom": [10.5, 10.5, 28.0], "elements": "Si O O Si Si O O O O Si O O O Si O Si O Si O O O O Si O Si Si Si Si O O Si O O O Si Si Si Si O O O O Si O O O Si O O O O O O O O Si O O O O O O O O O Si O Si O Si O Si O O O Hf O O Hf O Hf Hf Hf O O Hf Hf O Hf O O O Hf O Hf O O O O O Hf Hf O O Hf O Hf O O O O O O Hf Hf O O Hf O O O O O Hf O Hf O O O Hf O Hf O O O Hf Hf O O Hf O O O O O O O O In Dy In O O Dy", "tags": "0111101011101010110111000111001100110100100001010011111111011110001000012122112121212112222112111121222122111121111221221211222222122112121121211111111111", "positions_angstrom": [[6.169, 8.598, 8.539], [0.929, 10.028, 11.467], [9.731, 3.077, 9.941], [9.917, 9.879, 10.877], [6.999, 3.68, 12.88], [3.147, 6.063, 6.78], [4.824, 3.948, 10.912], [7.966, 6.501, 6.036], [5.235, 8.061, 9.751], [7.663, 8.344, 12.11], [6.591, 2.16, 12.538], [3.481, 0.656, 8.2], [5.676, 4.693, 13.031], [1.668, 5.991, 7.47], [6.099, 9.063, 11.948], [1.436, 3.488, 6.171], [2.112, 1.589, 18.746], [1.225, 9.902, 14.596], [7.749, 8.847, 8.73], [0.424, 4.638, 17.558], [5.093, 1.321, 10.182], [3.545, 9.139, 11.6], [9.06, 3.06, 6.516], [9.16, 4.525, 7.161], [2.323, 1.757, 8.387], [9.759, 3.993, 11.292], [4.221, 5.077, 12.003], [1.571, 6.106, 10.516], [2.502, 4.258, 5.158], [5.231, 5.897, 5.38], [8.753, 7.812, 9.457], [8.25, 4.215, 11.898], [0.892, 1.212, 8.909], [1.892, 6.64, 8.95], [4.841, 8.171, 11.301], [9.151, 1.521, 16.323], [6.396, 6.218, 6.524], [1.957, 8.862, 11.989], [6.425, 4.864, 7.461], [9.197, 1.808, 7.55], [7.392, 3.686, 14.451], [5.918, 7.503, 7.38], [6.14, 3.351, 6.884], [2.119, 2.193, 6.835], [5.834, 2.175, 7.954], [2.972, 2.824, 9.42], [3.899, 4.96, 5.807], [1.884, 8.783, 13.597], [10.445, 3.09, 5.576], [4.702, 3.563, 6.135], [1.502, 7.456, 11.397], [9.774, 4.771, 14.833], [0.146, 5.298, 10.815], [0.05, 3.287, 12.615], [4.651, 6.718, 11.973], [4.088, 2.565, 10.585], [3.389, 1.873, 11.866], [9.259, 0.594, 10.034], [7.493, 2.953, 6.002], [8.376, 6.827, 15.831], [7.96, 7.351, 10.82], [10.069, 8.618, 9.871], [4.197, 2.204, 14.458], [9.209, 6.753, 8.368], [0.376, 6.528, 6.549], [5.028, 0.92, 8.618], [8.791, 9.522, 12.008], [9.854, 1.72, 9.032], [5.696, 10.062, 8.118], [9.309, 6.097, 6.919], [1.32, 4.409, 7.531], [10.292, 3.341, 14.265], [7.452, 10.26, 21.024], [4.689, 8.392, 16.735], [2.198, 2.524, 22.79], [5.702, 3.896, 21.315], [2.549, 6.58, 18.446], [10.206, 9.513, 14.968], [3.954, 6.479, 22.418], [0.537, 7.314, 16.555], [2.202, 3.894, 21.317], [5.948, 10.135, 17.108], [9.201, 9.146, 21.317], [9.202, 7.238, 18.65], [5.705, 5.334, 22.841], [7.337, 3.088, 18.652], [0.652, 7.425, 18.594], [7.45, 7.734, 20.833], [0.454, 6.481, 22.418], [0.449, 7.733, 20.833], [9.202, 7.775, 22.791], [1.497, 0.83, 13.858], [1.657, 10.461, 17.747], [5.704, 0.084, 22.84], [3.82, 5.037, 18.127], [1.322, 3.465, 14.866], [7.446, 4.972, 17.922], [2.168, 8.996, 19.136], [2.199, 7.774, 22.792], [3.965, 0.119, 17.871], [2.201, 9.145, 21.319], [7.454, 6.481, 22.417], [3.947, 7.733, 20.834], [2.116, 9.996, 15.936], [0.452, 1.231, 22.415], [0.452, 10.258, 21.027], [0.587, 3.048, 18.614], [5.74, 9.048, 19.207], [5.878, 10.109, 15.08], [5.164, 6.422, 18.646], [0.448, 2.482, 20.831], [9.222, 3.414, 19.305], [6.165, 1.416, 18.212], [4.601, 4.203, 15.053], [9.269, 8.584, 16.489], [9.202, 0.084, 22.841], [3.945, 2.482, 20.831], [2.487, 2.466, 13.516], [0.454, 5.01, 21.028], [2.203, 0.083, 22.841], [2.465, 3.926, 19.195], [5.699, 2.526, 22.786], [7.24, 8.527, 17.135], [4.044, 8.166, 18.566], [2.205, 5.333, 22.842], [3.952, 1.232, 22.416], [9.199, 2.526, 22.786], [3.952, 5.009, 21.027], [5.7, 7.775, 22.789], [9.202, 3.896, 21.315], [3.348, 4.517, 13.371], [7.453, 1.232, 22.414], [3.951, 10.258, 21.027], [0.045, 1.52, 17.26], [4.246, 3.253, 17.034], [5.701, 9.146, 21.316], [4.162, 2.012, 18.653], [7.448, 2.485, 20.83], [3.253, 5.359, 16.079], [7.976, 4.899, 15.96], [9.203, 5.334, 22.841], [8.324, 0.164, 16.542], [7.453, 5.011, 21.025], [10.471, 9.336, 18.012], [8.26, 2.806, 16.837], [2.788, 5.241, 11.07], [5.448, 3.726, 19.236], [9.589, 1.992, 14.81], [1.153, 5.468, 15.854], [6.28, 7.65, 15.252], [7.177, 6.989, 18.742], [7.52, 7.64, 13.496], [5.973, 5.502, 15.699], [5.37, 0.643, 13.225]]}, "structure_after_r2SCAN": {"cell_angstrom": [10.5, 10.5, 28.0], "elements": "Si O O Si Si O O O O Si O O O Si O Si O Si O O O O Si O Si Si Si Si O O Si O O O Si Si Si Si O O O O Si O O O Si O O O O O O O O Si O O O O O O O O O Si O Si O Si O Si O O O Hf O O Hf O Hf Hf Hf O O Hf Hf O Hf O O O Hf O Hf O O O O O Hf Hf O O Hf O Hf O O O O O O Hf Hf O O Hf O O O O O Hf O Hf O O O Hf O Hf O O O Hf Hf O O Hf O O O O O O O O In Dy In O O Dy", "tags": "0111101011101010110111000111001100110100100001010011111111011110001000012122112121212112222112111121222122111121111221221211222222122112121121211111111111", "positions_angstrom": [[6.169, 8.598, 8.539], [0.941, 10.082, 11.467], [9.794, 3.096, 9.934], [9.935, 9.898, 10.878], [7.224, 3.878, 12.849], [3.147, 6.063, 6.78], [4.909, 4.053, 10.802], [7.966, 6.501, 6.036], [5.266, 8.085, 9.76], [7.696, 8.332, 12.082], [6.904, 2.347, 12.502], [3.481, 0.656, 8.2], [5.91, 4.881, 12.848], [1.668, 5.991, 7.47], [6.164, 9.13, 11.954], [1.436, 3.488, 6.171], [2.652, 2.048, 18.69], [1.557, 10.147, 14.56], [7.749, 8.847, 8.73], [1.006, 5.046, 17.464], [5.124, 1.366, 10.169], [3.581, 9.247, 11.49], [9.06, 3.06, 6.516], [9.16, 4.525, 7.161], [2.323, 1.757, 8.387], [9.928, 4.068, 11.241], [4.366, 5.197, 11.923], [1.657, 6.177, 10.523], [2.502, 4.258, 5.158], [5.231, 5.897, 5.38], [8.773, 7.828, 9.443], [8.478, 4.393, 11.921], [0.892, 1.212, 8.909], [1.892, 6.64, 8.95], [4.883, 8.284, 11.298], [9.613, 1.92, 16.326], [6.396, 6.218, 6.524], [2.025, 8.955, 11.957], [6.425, 4.864, 7.461], [9.197, 1.808, 7.55], [7.396, 3.975, 14.491], [5.918, 7.503, 7.38], [6.14, 3.351, 6.884], [2.119, 2.193, 6.835], [5.834, 2.175, 7.954], [2.989, 2.831, 9.416], [3.899, 4.96, 5.807], [2.069, 8.943, 13.571], [10.445, 3.09, 5.576], [4.702, 3.563, 6.135], [1.569, 7.522, 11.419], [10.032, 5.052, 14.676], [0.237, 5.38, 10.723], [0.291, 3.455, 12.537], [4.69, 6.839, 11.957], [4.161, 2.656, 10.545], [3.573, 2.051, 11.91], [9.252, 0.609, 10.043], [7.493, 2.953, 6.002], [8.797, 7.226, 15.77], [7.982, 7.353, 10.793], [10.084, 8.648, 9.856], [4.594, 2.431, 14.474], [9.209, 6.753, 8.368], [0.376, 6.528, 6.549], [5.028, 0.92, 8.618], [8.824, 9.514, 12.015], [9.854, 1.72, 9.032], [5.696, 10.062, 8.118], [9.309, 6.097, 6.919], [1.32, 4.409, 7.531], [10.599, 3.621, 14.169], [8.039, 10.798, 20.95], [5.154, 8.885, 16.723], [2.785, 3.062, 22.716], [6.289, 4.434, 21.24], [3.126, 7.053, 18.35], [10.534, 9.863, 14.983], [4.541, 7.017, 22.343], [1.007, 7.667, 16.492], [2.789, 4.432, 21.243], [6.513, 10.616, 17.126], [9.788, 9.684, 21.243], [9.771, 7.734, 18.576], [6.292, 5.872, 22.767], [7.895, 3.554, 18.613], [1.251, 7.903, 18.51], [8.037, 8.272, 20.759], [1.041, 7.019, 22.343], [1.036, 8.271, 20.759], [9.789, 8.313, 22.716], [1.795, 1.057, 13.806], [2.253, 10.926, 17.629], [6.291, 0.622, 22.766], [4.395, 5.518, 17.947], [1.608, 3.775, 14.799], [8.021, 5.427, 17.835], [2.761, 9.497, 19.063], [2.786, 8.312, 22.718], [4.491, 0.689, 17.689], [2.788, 9.683, 21.244], [8.041, 7.018, 22.342], [4.534, 8.271, 20.76], [2.551, 10.26, 15.831], [1.039, 1.769, 22.341], [1.039, 10.796, 20.953], [1.151, 3.49, 18.537], [6.254, 9.627, 19.143], [6.453, 10.462, 15.06], [5.733, 6.893, 18.599], [1.035, 3.02, 20.757], [9.797, 3.917, 19.235], [6.706, 1.888, 18.24], [5.109, 4.493, 14.934], [9.722, 8.938, 16.546], [9.789, 0.622, 22.766], [4.532, 3.02, 20.757], [2.855, 2.678, 13.61], [1.041, 5.548, 20.954], [2.79, 0.621, 22.767], [3.092, 4.401, 19.081], [6.286, 3.063, 22.712], [7.712, 8.914, 17.157], [4.606, 8.615, 18.552], [2.792, 5.87, 22.768], [4.539, 1.769, 22.341], [9.786, 3.063, 22.712], [4.539, 5.547, 20.953], [6.287, 8.313, 22.715], [9.789, 4.434, 21.241], [3.638, 4.682, 13.367], [8.04, 1.77, 22.339], [4.538, 10.796, 20.953], [0.559, 1.961, 17.18], [4.826, 3.677, 16.937], [6.288, 9.684, 21.242], [4.697, 2.52, 18.593], [8.034, 3.023, 20.756], [3.692, 5.689, 15.944], [8.318, 5.305, 15.844], [9.79, 5.872, 22.766], [8.785, 0.588, 16.681], [8.04, 5.549, 20.951], [11.092, 9.771, 17.92], [8.75, 3.244, 16.787], [2.869, 5.311, 11.088], [6.022, 4.245, 19.152], [9.896, 2.289, 14.757], [1.59, 5.831, 15.698], [6.679, 8.07, 15.315], [7.764, 7.366, 18.717], [7.559, 7.567, 13.427], [6.317, 5.926, 15.735], [5.718, 0.854, 13.259]]}, "notes_on_the_results": {"known_limit": "Where our DFT code holds a lanthanide's 4f shell in the core, it uses pslibrary's PAW files with an added f projector. That projector was set by agreement with VASP, so a repeat in VASP isn't wholly independent. "}, "run_times": ["melt and quench of 2 cells with the learned potential PET-MAD, 64 runs (154 atoms): 1,740 to 5,097 s each on 4 vCPUs (AMD EPYC, Intel Xeon).", "r²SCAN relaxation in our DFT code, 128 runs (154 atoms): 79 to 1,364 s each on 16 vCPUs (AMD EPYC, Intel Xeon).", "HSE06 single point in our DFT code, 4 runs (154 atoms): 399 to 471 s each on 16 vCPUs (AMD EPYC)."]}